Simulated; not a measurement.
{"formula": "V3Ru2Pt3", "space_group": "Immm", "property": "altermagnetism and spin splitting", "method": {"name": "r²SCAN", "program": "dft", "known_error": "Its classing of a given order agreed with a second analysis for all 137 antiferromagnets in our tests, so it is as sure as the calculated order and structure."}, "notes": ["The values leave out spin–orbit coupling.", "The remaining notes are on the crystal's structure and ground state.", "r²SCAN can give a metal moments that are too large, or that the real one lacks, and can choose the wrong order.", "r²SCAN's large moments on V made several metals' volumes over 5% too large in our tests."], "caution": "The crystal's structure or ground state is in some doubt; see the notes after the results.", "values": {"is_altermagnet": false, "largest_spin_moment_within_a_sphere_μB": 1.69}, "structure": {"cell": {"a": 3.788, "b": 3.909, "c": 15.322}, "sites": [["V", "2a", 0, 0, 0], ["V", "4j", 0.5, 0, 0.3616], ["Ru", "4i", 0, 0, 0.2537], ["Pt", "2c", 0.5, 0.5, 0], ["Pt", "4j", 0.5, 0, 0.1224]], "relaxed_in": "r²SCAN", "starting_structure": "a calculated one from the Alexandria database"}, "ground_state": {"method": "r²SCAN", "program": "dft", "energy_above_hull_meV_per_atom": 62, "magnetic_order": "antiferromagnetic"}, "notes_on_the_results": {"notes": ["In the calculated order, spins are opposed in all of the V1–V1 pairs at 3.79 Å and in all at 3.91 Å. An element's sites are numbered as they come in the structure. The real crystal's pattern can be another.", "It isn't an altermagnet, since a translation takes one spin's atoms to the other's, which makes the two spins' bands the same at every k-point. None of the orders that were searched is one.", "The remaining notes are on the crystal's structure and ground state.", "In its magnetic order, a distortion shifts atoms by up to 0.01 Å, which is averaged out in the structure that is given."]}}